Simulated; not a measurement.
{"formula": "BaAg2Au", "space_group": "R3m", "property": "orbital make-up of the electronic states", "method": {"name": "r²SCAN, with Löwdin's projections of the states", "program": "our DFT code", "known_error": "In our tests on 61 crystals, our DFT code and VASP agreed within 0.05 eV on a centre and 1 point on a share nine times in ten, but another choice of orbitals often changes a share by 10 to 60% of itself, and typically moves a centre by 0.1 eV, or by 0.3 for an early metal's d and 0.7 for a metal's p."}, "notes": ["Our DFT code projects the states on free atoms' orbitals, made orthogonal by Löwdin's method, and our own script averages over energy, so counts and shares are approximate.", "A shell's centre is the mean energy of the middle 80% of its filled states, over all its element's atoms, and its marks are the means around their 10% and 90% points. Its count includes its share of the bonds, so a formally empty shell has one too.", "Energies are from the Fermi level, and states are counted down to −12 eV, or −17 for Ba 5p. A shell may have gaps between its marks, so its centre is a mean and needn't be a level. Weight in a distant band can pull a mark far out, and the centre too.", "Densities of states are of both spins, and are converged to about 5%, except beside narrow peaks and in dips. Those at the Fermi level are averaged over about 0.1 eV, so beside a steep edge they take in its tail.", "The empty d shell of Ba is projected on for the shares, and not for the counts.", "The d shell of Ba is wide enough to take in part of the neighbours' states, so its weight at the Fermi level can be too high.", "These states are calculated without spin–orbit coupling, which would split Au 5d and Ba 5p."], "caution": "Some of these results are doubtful; see the notes after them.", "structure": {"cell": {"a": 4.753, "c": 16.477}, "sites": [["Ba", "3a", 0, 0, 0], ["Ag", "3a", 0, 0, 0.1998], ["Ag", "3a", 0, 0, 0.5013], ["Au", "3a", 0, 0, 0.7955]], "relaxed_in": "r²SCAN", "starting_structure": "a calculated one from the Alexandria database"}, "values": {"filled_shells": {"Ba 5p": {"electrons_per_atom": 6.0, "centre_eV": -14.01, "lower_mark_eV": -14.1, "upper_mark_eV": -13.9}, "Ag 4d": {"electrons_per_atom": 9.9, "centre_eV": -4.68, "lower_mark_eV": -5.9, "upper_mark_eV": -3.5}, "Au 5d": {"electrons_per_atom": 9.8, "centre_eV": -4.27, "lower_mark_eV": -5.6, "upper_mark_eV": -3.2}}, "states_at_the_fermi_level_per_eV_per_atom": 0.28, "mean_states_per_eV_per_atom_in_ranges_from_the_fermi_level": {"−1.5 to 0 eV": 0.35, "−0.3 to 0 eV": 0.35, "0 to 0.3 eV": 0.26, "0 to 1.5 eV": 0.53}, "shares_at_the_fermi_level_percent": {"Ba 5d": 40, "Ag 4d": 5, "Au 5d": 4, "the rest": 51}, "states_at_the_fermi_level_per_eV_per_atom_of_its_element": {"Ba 5d": 0.45, "Ag 4d": 0.029, "Au 5d": 0.049}}, "ground_state": {"method": "r²SCAN", "program": "our DFT code", "energy_above_hull_meV_per_atom": 51, "magnetic_order": "none"}, "notes_on_the_results": {"notes": ["Within 1.5 eV of the Fermi level the density of states, per eV and atom and averaged over about 0.1 eV, is highest (0.91) at +1.40 eV. Within 1.5 eV of the Fermi level it is lowest (0.25) at +0.15 eV.", "The rest of the states lies in shells that aren't named, such as most elements' outer s, or in no orbital, as between the atoms. At the Fermi level it is so large that the named shells are a poor description. Most metals' empty p shells aren't projected on, so their neighbours' counts and shares take in part of that weight."]}, "run_times": {"this_property": ["Our DFT code, r²SCAN single point with density of states, 2 runs (4 atoms, 9×9×9 k-mesh, 17×17×17 k-mesh for the density of states): 19 to 22 s each on 16 vCPUs (AMD EPYC).", "Of these, the runs added for the analysis of the shells (methods run: r²SCAN) used 5.1 vCPU-minutes.", "Of these, the runs added for the analysis of the Fermi level (methods run: r²SCAN) used 5.9 vCPU-minutes.", "A calculation may also rest on runs that weren't added for it."]}}